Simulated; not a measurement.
{"formula": "C7H10F6O4", "space_group": "C2/c", "property": "refractive index and optical absorption", "method": {"name": "r²SCAN+rVV10 by independent particles, moved to HSE06's gap, without excitons, local fields, phonons or spin–orbit coupling", "program": "dft", "known_error": "In our tests on three crystals of molecules or rare-gas atoms the refractive index was 6 to 9% too high, partly because their relaxed cells are denser than the measured ones."}, "notes": ["The onsets rest on HSE06's gap, which is too narrow in such crystals, and leave out excitons, which lower a real edge and so take back much of that error, or reverse it. In our two tests, that gap lay 0.3 and 0.4 eV above the measured edge of absorption.", "The remaining notes are on the crystal's structure and ground state.", "In a crystal of molecules, the gap in r²SCAN+rVV10 was typically 35 to 45% narrower than by G₀W₀ in our tests."], "structure": {"cell": {"a": 17.47, "b": 6.522, "c": 9.025, "beta": 107.18}, "sites": [["C", "4e", 0, 0.0767, 0.25], ["C", "8f", 0.0667, 0.209, 0.2207], ["C", "8f", 0.138, 0.0709, 0.2163], ["C", "8f", 0.1542, 0.5138, 0.85], ["H", "8f", 0.0106, 0.3558, 0.4361], ["H", "8f", 0.0247, -0.0207, 0.3511], ["H", "8f", 0.1478, 0.4521, 0.7348], ["H", "8f", 0.1493, 0.3914, 0.9282], ["H", "8f", 0.2119, 0.4097, 0.3946], ["O", "8f", 0.0439, 0.3072, 0.0771], ["O", "8f", 0.0903, 0.3462, 0.3465], ["F", "8f", 0.1134, 0.0892, 0.6204], ["F", "8f", 0.1757, -0.0041, 0.3572], ["F", "8f", 0.1922, 0.174, 0.1665]], "relaxed_in": "r²SCAN+rVV10", "starting_structure": "a measured one from the Crystallography Open Database"}, "values": {"refractive_index_at_long_wavelengths": 1.47, "electronic_permittivity": 2.17, "refractive_index_at_589_nm": 1.48, "refractive_index_at_589_nm_by_polarisation": {"along b": 1.47, "along a": 1.48, "perpendicular to the ab plane": 1.49}, "birefringence_at_long_wavelengths": 0.016, "birefringence_at_589_nm": 0.017, "abbe_number": 97, "onset_of_direct_absorption_at_1_per_μm_eV": 8.38, "onset_above_band_gap_eV": 0.26, "onset_of_direct_absorption_at_10_per_μm_eV": 9.49, "direct_absorption_at_589_nm_per_μm": 0, "efficiency_of_an_ideal_solar_cell_0.5_μm_thick_by_direct_absorption_percent": 0.0}, "ground_state": {"method": "r²SCAN+rVV10", "program": "dft", "energy_above_hull_meV_per_atom": 259, "magnetic_order": "none"}, "notes_on_the_results": {"notes": ["Every transition is moved up by 1.30 eV, which makes the least direct gap 8.12 eV, as in HSE06. That is also its band gap.", "The transition across r²SCAN+rVV10's least direct gap, at Γ, is weak: its Kane energy 2|p|²/m is 0.03 eV, as a mean over polarisations. The first transition at that point whose mean Kane energy is 1 eV or more lies 2.08 eV higher.", "Some polarisation reaches 1 per μm at 8.34 eV, and at 8.87 eV all of them do, a spread of 0.53 eV. The first polarisation lies along b and the last at 31° from a, 90° apart. In between, the strongest absorption falls back to 1.4 per μm, at 8.77 eV.", "The remaining notes are on the crystal's structure and ground state.", "Its volume ends 7% smaller than in the measured structure from which it began. The calculation leaves out thermal and zero-point expansion."]}, "run_times": {"this_property": ["HSE06 single point with band energies (54 atoms, 15 k-points, bands at 5 k-points): 18 s on 16 vCPUs (AMD EPYC).", "r²SCAN+rVV10 single point with independent-particle optics (54 atoms, 36 k-points, 243 bands, k·p interpolation between the k-points): 40 s on 16 vCPUs (Intel Xeon).", "r²SCAN+rVV10 single point with independent-particle optics (54 atoms, 36 k-points, 1 k-point for the optics, 97 empty bands): 13 s on 16 vCPUs (AMD EPYC).", "Together these used 19 vCPU-minutes."]}}